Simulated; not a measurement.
{"formula": "Mg6Se5S", "space_group": "C2/m", "property": "electronic permittivity and Born charges", "method": {"name": "HSE06 perturbation theory, with the ions held, on the structure from r²SCAN", "program": "dft", "known_error": "In our tests of HSE06 on 19 crystals without moments, the electronic permittivity was typically 2% from the measured one, and at worst 35% too low."}, "notes": ["Those differ slightly, which adds to the error of any difference between the runs, and can by itself fail a check.", "The indices and the reflectance, at normal incidence, hold well below the gap and above the vibrations, and the polarisability is by Clausius and Mossotti's relation. A single permittivity is a mean over directions, and the single index and the reflectance follow from the mean electronic permittivity. The principal indices are listed lowest first, and the birefringence is their spread.", "Tensors have x along a and y in the plane of a and b, and a Born tensor is that of the atom at its site's listed position, with a row for each direction of the field. An element's sites are numbered in the structure's order.", "The structure's stability wasn't tested in HSE06.", "The remaining notes are on the crystal's structure and ground state.", "The gap in r²SCAN is typically 20 to 30% too narrow, by our tests."], "caution": "Some of these results are doubtful; see the notes after them.", "structure": {"cell": {"a": 6.65, "b": 11.519, "c": 6.648, "beta": 109.47}, "sites": [["Mg", "4i", 0.2573, 0, 0.7463], ["Mg", "8j", 0.2447, 0.3375, 0.7469], ["Se", "2a", 0, 0, 0], ["Se", "4g", 0, 0.3331, 0], ["Se", "4h", 0, 0.1669, 0.5], ["S", "2d", 0, 0.5, 0.5]], "relaxed_in": "r²SCAN", "starting_structure": "a calculated one from the Alexandria database"}, "values": {"electronic_permittivity": 5.69, "refractive_index": 2.39, "principal_refractive_indices": [2.384, 2.384, 2.388], "birefringence": 0.004, "reflectance_below_the_gap": 0.168, "electronic_polarisability_Å3_per_formula_unit": 35.0, "electronic_permittivity_tensor": [[5.68, 0, 0], [0, 5.69, 0], [0, 0, 5.7]], "born_charges_e": [{"site": "Mg1", "mean": 2.43, "tensor": [[2.4, 0, 0.04], [0, 2.46, 0], [0.04, 0, 2.43]]}, {"site": "Mg2", "mean": 2.43, "tensor": [[2.45, 0.02, -0.02], [0.03, 2.42, 0.03], [-0.02, 0.03, 2.44]]}, {"site": "Se1", "mean": -2.41, "tensor": [[-2.42, 0, 0.01], [0, -2.42, 0], [0, 0, -2.4]]}, {"site": "Se2", "mean": -2.41, "tensor": [[-2.42, 0, -0.01], [0, -2.42, 0], [0, 0, -2.4]]}, {"site": "Se3", "mean": -2.38, "tensor": [[-2.38, 0, 0], [0, -2.37, 0], [-0.01, 0, -2.4]]}, {"site": "S", "mean": -2.59, "tensor": [[-2.58, 0, 0.01], [0, -2.6, 0], [0.01, 0, -2.6]]}]}, "ground_state": {"method": "r²SCAN", "program": "dft", "energy_above_hull_meV_per_atom": 16, "magnetic_order": "none"}, "notes_on_the_results": {"notes": ["The field's k-mesh was a little too coarse. So HSE06's response is corrected by two thirds of the change that r²SCAN shows from that mesh to a converged one, since HSE06's electronic permittivity changed by about that share in our tests. Uncorrected, the mean electronic permittivity is 5.61."]}, "run_times": {"this_property": ["HSE06 single point (12 atoms, 3×3×3 k-mesh): 15 s on 16 vCPUs (AMD EPYC).", "HSE06 DFPT permittivity and Born charges with their ground state (12 atoms, 3×3×3 k-mesh): 10 min on 16 vCPUs (AMD EPYC).", "r²SCAN DFPT permittivity and Born charges with their ground state (12 atoms, 3×3×3 k-mesh): 33 s on 16 vCPUs (AMD EPYC).", "r²SCAN DFPT permittivity and Born charges with their ground state (12 atoms, 4×4×4 k-mesh, further k-points of its own for the field's response): 27 s on 16 vCPUs (AMD EPYC).", "Together these used 3.1 vCPU-hours."]}}